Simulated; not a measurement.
{"material": "AlN with Zn on 25% of the cation sites and Sn on 25% of the cation sites, stress-free", "series": ["AlN with 12 Zn on cation sites and 12 X on cation sites, in a cell of 48 formula units, stress-free: the element X changes", "AlN with 12 X on cation sites and 12 Sn on cation sites, in a cell of 48 formula units, stress-free: the element X changes", "AlN with n Zn on cation sites and n Sn on cation sites, in a cell of 48 formula units, stress-free: the number n changes"], "method": "Plane-wave PAW DFT in our DFT code, with static nuclei, in a neutral periodic cell of 48 formula units, Al24Zn12Sn12N48. Structures were searched with the learned potential PET-MAD, which also proposed the steps, and relaxed on r²SCAN+rVV10's forces at the k-point (¼, ¼, ¼). Values in r²SCAN, PBEsol and LDA are each relaxed again in that functional, on its own lattice, and HSE06's are single points on the r²SCAN+rVV10 structures. Energies, gaps and charges are taken on four k-points that include Γ, after a search for lower electronic states, which also tries spin in the main method, and in the others if the gap is narrow. A gap is between the last filled and the first empty level there, a defect's included. The smooth cutoff is centred at 570 eV, or 510 eV in HSE06. The cell's size and c/a are free, and it keeps its hexagonal or cubic shape. The cations are in one fixed quasi-random arrangement. Coordinations are Hoppe's effective ones, with their weighted bond lengths. The layered structure is the wurtzite's own cell, relaxed with each column's mean buckling held at zero, so it needn't be a minimum. Rock salt and zinc blende have a quasi-random arrangement of their own. Two cells' levels are lined up by the mean electrostatic potential at their N atoms. There is no vibrational, surface or interface energy.", "known_errors": ["The checks against measurements give mean differences, for r²SCAN+rVV10 unless another method is named. Our marks were set beforehand. A value's is in brackets, and changes between compositions or stresses have to be within 50% of their size, with 80% going the right way.", "The lattice constant a, against AlScN and GaScN films: 0.8% off on 13 values (mark 1%); the changes are 31% off; 9 of 9 go the right way. This met our marks.", "The ratio c/a, against AlScN, AlBN, GaScN and ZnMgO films: 0.9% off on 20 values (mark 1.5%); the changes are 33% off; 12 of 12 go the right way. This met our marks.", "The HSE06 gap, against AlScN, AlBN, AlYN and ZnMgO films: 12% off on 13 values (mark 10%); the changes are 39% off; 7 of 8 go the right way. This missed our marks.", "The dopant's share past which rock salt is lower than wurtzite, against where it first appears in films: 33% off on 4 values (mark 25%). This missed our marks. It's 49% against 35 to 40% in AlScN, 37% against 58% in ZnMgO, and 19% against 30% in AlCrN.", "Other dopants weren't checked, nor the effects of vacancies or strain.", "VASP's r²SCAN+rVV10 differs by 1% on 7 energies (of 339 meV per formula unit on average).", "In undoped crystals, on 33 energies (of 350 meV per formula unit on average), the differences from the RPA are 3% for r²SCAN+rVV10, 5% for r²SCAN, 9% for PBEsol, 6% for LDA and 4% for HSE06.", "A doped cell's stress-free phases are searched twice, the second time harder. So a lower form may remain.", "Another quasi-random arrangement of the dopants changed 36 energies between phases by 5% on average, and 27 meV per formula unit at most."], "energy_over_the_wurtzite_phase_meV_per_formula_unit": {"layered hexagonal (held flat)": {"r²SCAN+rVV10": 293.7, "r²SCAN": 302.3, "PBEsol": 271.6, "LDA": 278.9, "HSE06": 295.9, "methods_agree_on_the_sign": "yes"}, "rock salt": {"r²SCAN+rVV10": 427.5, "r²SCAN": 475.3, "PBEsol": 386.5, "LDA": 388.2, "HSE06": 456.2, "methods_agree_on_the_sign": "yes"}, "zinc blende": {"r²SCAN+rVV10": 3.7, "r²SCAN": 4.3, "PBEsol": 1.4, "LDA": 0.2, "HSE06": 9.3, "methods_agree_on_the_sign": "too close to tell"}}, "lowest_of_these": {"r²SCAN+rVV10": "wurtzite", "r²SCAN": "wurtzite", "PBEsol": "wurtzite or zinc blende (within 2 meV)", "LDA": "wurtzite or zinc blende (within 2 meV)", "HSE06": "wurtzite"}, "changes": {"from": "AlN, stress-free", "the layered hexagonal (held flat) phase's energy over the wurtzite phase's, in meV per formula unit": {"r²SCAN+rVV10": 76.3, "r²SCAN": 74.9, "PBEsol": 86.9, "LDA": 97.7, "HSE06": 80.0, "methods_agree_on_the_sign": "yes"}, "the rock salt phase's energy over the wurtzite phase's, in meV per formula unit": {"r²SCAN+rVV10": 126.6, "r²SCAN": 133.1, "PBEsol": 177.8, "LDA": 194.2, "HSE06": 165.8, "methods_agree_on_the_sign": "yes"}, "the zinc blende phase's energy over the wurtzite phase's, in meV per formula unit": {"r²SCAN+rVV10": -44.2, "r²SCAN": -44.0, "PBEsol": -43.1, "LDA": -44.9, "HSE06": -43.0, "methods_agree_on_the_sign": "yes"}, "the wurtzite phase's gap, in eV": {"r²SCAN+rVV10": -3.99, "r²SCAN": -3.98, "PBEsol": -3.58, "LDA": -3.78, "HSE06": -3.89, "methods_agree_on_the_sign": "yes"}, "the wurtzite phase's last filled and first empty levels, in eV": {"HSE06": [1.87, -2.02]}}, "phases": {"wurtzite": {"search": "PET-MAD relaxed 51 starts, of which 51 kept this phase, and r²SCAN+rVV10 refined 2.", "r²SCAN+rVV10": {"a_A": 3.235, "c_A": 5.222, "c_over_a": 1.614, "mean_u": 0.3789, "least_and_most_buckling_of_a_column_A": [0.51, 0.74], "volume_per_cation_site_A3": 23.67, "by_element": {"Al": {"coordination": 3.9, "bond_A": 1.901, "bader_charge_e": 2.49}, "Zn": {"coordination": 3.9, "bond_A": 2.031, "bader_charge_e": 1.1}, "Sn": {"coordination": 3.9, "bond_A": 2.052, "bader_charge_e": 2.02}, "N": {"coordination": 3.8, "bond_A": 1.96, "bader_charge_e": -2.03}}}, "r²SCAN": {"a_A": 3.242, "c_A": 5.232}, "PBEsol": {"a_A": 3.239, "c_A": 5.233}, "LDA": {"a_A": 3.211, "c_A": 5.19}, "gap_eV": {"r²SCAN+rVV10": 0.9, "r²SCAN": 0.92, "PBEsol": 0.53, "LDA": 0.64, "HSE06": 1.74}}, "layered hexagonal (held flat)": {"r²SCAN+rVV10": {"a_A": 3.413, "c_A": 4.511, "c_over_a": 1.322, "mean_u": 0.5, "least_and_most_buckling_of_a_column_A": [0.0, 0.0], "volume_per_cation_site_A3": 22.75, "by_element": {"Al": {"coordination": 4.1, "bond_A": 1.944, "bader_charge_e": 2.51}, "Zn": {"coordination": 3.7, "bond_A": 2.047, "bader_charge_e": 1.14}, "Sn": {"coordination": 4.5, "bond_A": 2.088, "bader_charge_e": 2.13}, "N": {"coordination": 4.0, "bond_A": 2.0, "bader_charge_e": -2.07}}}, "r²SCAN": {"a_A": 3.417, "c_A": 4.528}, "PBEsol": {"a_A": 3.418, "c_A": 4.527}, "LDA": {"a_A": 3.389, "c_A": 4.487}, "gap_eV": {"r²SCAN+rVV10": 0.62, "r²SCAN": 0.65, "PBEsol": 0.23, "LDA": 0.32, "HSE06": 1.43}, "last_filled_and_first_empty_levels'_shifts_from_the_wurtzite_phase_eV": {"HSE06": [0.52, 0.21]}}, "rock salt": {"search": "PET-MAD relaxed 51 starts, of which 51 kept this phase, and r²SCAN+rVV10 refined 2.", "r²SCAN+rVV10": {"a_A": 4.27, "volume_per_cation_site_A3": 19.46, "by_element": {"Al": {"coordination": 5.6, "bond_A": 2.06, "bader_charge_e": 2.52}, "Sn": {"coordination": 5.9, "bond_A": 2.156, "bader_charge_e": 2.23}, "Zn": {"coordination": 5.6, "bond_A": 2.186, "bader_charge_e": 1.19}, "N": {"coordination": 5.6, "bond_A": 2.111, "bader_charge_e": -2.12}}}, "r²SCAN": {"a_A": 4.279}, "PBEsol": {"a_A": 4.278}, "LDA": {"a_A": 4.241}, "gap_eV": {"r²SCAN+rVV10": 2.13, "r²SCAN": 2.11, "PBEsol": 1.48, "LDA": 1.51, "HSE06": 2.96}, "last_filled_and_first_empty_levels'_shifts_from_the_wurtzite_phase_eV": {"HSE06": [-0.36, 0.87]}}, "zinc blende": {"search": "PET-MAD relaxed 51 starts, of which 51 kept this phase, and r²SCAN+rVV10 refined 2.", "r²SCAN+rVV10": {"a_A": 4.556, "volume_per_cation_site_A3": 23.64, "by_element": {"Al": {"coordination": 3.9, "bond_A": 1.898, "bader_charge_e": 2.49}, "Sn": {"coordination": 4.0, "bond_A": 2.056, "bader_charge_e": 2.0}, "Zn": {"coordination": 3.9, "bond_A": 2.033, "bader_charge_e": 1.09}, "N": {"coordination": 3.8, "bond_A": 1.96, "bader_charge_e": -2.02}}}, "r²SCAN": {"a_A": 4.565}, "PBEsol": {"a_A": 4.562}, "LDA": {"a_A": 4.523}, "gap_eV": {"r²SCAN+rVV10": 0.96, "r²SCAN": 0.97, "PBEsol": 0.58, "LDA": 0.69, "HSE06": 1.79}, "last_filled_and_first_empty_levels'_shifts_from_the_wurtzite_phase_eV": {"HSE06": [-0.11, -0.06]}}}, "r²SCAN+rVV10_structure_of_the_wurtzite_phase": {"cell_A": [[9.706, 0.0, 0.0], [0.0, 11.207, 0.0], [0.0, 0.0, 10.443]], "fractional_positions": {"Al": "0.9957 0.0087 0.0049; 0.1642 0.2422 0.9975; 0.9974 0.0090 0.4979; 0.1603 0.2469 0.5018; 0.0026 0.1708 0.7471; 0.1648 0.4071 0.7468; 0.9970 0.6683 0.2573; 0.9968 0.4961 0.5108; 0.9966 0.6591 0.7450; 0.3264 0.1678 0.2525; 0.5000 0.4113 0.2516; 0.4993 0.2454 0.5050; 0.4984 0.9267 0.2528; 0.4983 0.9268 0.7506; 0.8351 0.2449 0.9850; 0.6718 0.0009 0.5006; 0.8383 0.2453 0.5107; 0.6658 0.1694 0.7427; 0.8302 0.4131 0.7455; 0.6656 0.4953 0.9917; 0.8400 0.9180 0.2544; 0.6704 0.4936 0.5115; 0.8353 0.7509 0.5013; 0.6745 0.6592 0.7512", "Zn": "0.0116 0.1603 0.2506; 0.1687 0.4018 0.2514; 0.1647 0.9355 0.2473; 0.1733 0.9314 0.7518; 0.3330 0.0074 0.0065; 0.3303 0.0153 0.4997; 0.3321 0.1626 0.7390; 0.5030 0.4119 0.7491; 0.3320 0.4887 0.9990; 0.3275 0.6603 0.7567; 0.6726 0.0001 0.9997; 0.8335 0.7553 0.0023", "Sn": "0.0022 0.4943 0.9931; 0.1550 0.7646 0.9931; 0.1557 0.7643 0.5107; 0.4957 0.2480 0.9885; 0.5040 0.7559 0.9820; 0.3264 0.6627 0.2387; 0.3311 0.4855 0.5035; 0.5041 0.7614 0.5160; 0.6701 0.1589 0.2501; 0.8391 0.4102 0.2548; 0.6707 0.6678 0.2503; 0.8388 0.9190 0.7499", "N": "0.9847 0.9970 0.1825; 0.1748 0.2427 0.1766; 0.9950 0.1701 0.4460; 0.1482 0.4125 0.4458; 0.9985 0.0146 0.6783; 0.1542 0.2533 0.6816; 0.9976 0.1684 0.9333; 0.1657 0.4016 0.9297; 0.9997 0.5110 0.1917; 0.1506 0.7479 0.1950; 0.9885 0.6578 0.4405; 0.1542 0.9293 0.4396; 0.9964 0.4958 0.6933; 0.1529 0.7448 0.7020; 0.9939 0.6637 0.9254; 0.1552 0.9349 0.9442; 0.3470 0.0088 0.2015; 0.4959 0.2520 0.1948; 0.3316 0.1892 0.4340; 0.5170 0.4127 0.4359; 0.3450 0.9910 0.6834; 0.5121 0.2458 0.6801; 0.3211 0.1709 0.9331; 0.5086 0.4226 0.9417; 0.3434 0.4893 0.2011; 0.5004 0.7624 0.1903; 0.3330 0.6691 0.4423; 0.5162 0.9226 0.4321; 0.3239 0.4919 0.6959; 0.5159 0.7532 0.7097; 0.3260 0.6645 0.9540; 0.5029 0.9259 0.9289; 0.6700 0.9852 0.1975; 0.8331 0.2489 0.1698; 0.6719 0.1667 0.4490; 0.8328 0.4126 0.4528; 0.6621 0.0042 0.6825; 0.8329 0.2508 0.6916; 0.6756 0.1694 0.9269; 0.8236 0.4103 0.9332; 0.6602 0.4942 0.1826; 0.8437 0.7543 0.2007; 0.6740 0.6584 0.4494; 0.8345 0.9144 0.4442; 0.6799 0.5044 0.6869; 0.8344 0.7406 0.6833; 0.6730 0.6544 0.9354; 0.8448 0.9204 0.9426"}}, "run_times": ["one phase's search with PET-MAD, and its r²SCAN+rVV10 relaxations in our DFT code, 6 runs (96 atoms): 95 to 204 s each on 8 vCPUs (AMD EPYC, AMD EPYC 9755).", "one route's r²SCAN+rVV10 relaxations and elastic bands in our DFT code, with starts and steps from PET-MAD (96 atoms): 936 s on 8 vCPUs (AMD EPYC 9755).", "r²SCAN+rVV10 single points in our DFT code, with a search for lower electronic states and Bader charges (96 atoms): 744 s on 8 vCPUs (AMD EPYC 9755).", "the phases, bands and saddle relaxed again in r²SCAN, in our DFT code, with steps from PET-MAD (96 atoms): 491 s on 8 vCPUs (AMD EPYC 9755).", "r²SCAN single points in our DFT code, with a search for lower electronic states (96 atoms): 543 s on 8 vCPUs (AMD EPYC 9755).", "the phases, bands and saddle relaxed again in PBEsol, in our DFT code, with steps from PET-MAD (96 atoms): 557 s on 8 vCPUs (AMD EPYC 9755).", "PBEsol single points in our DFT code, with a search for lower electronic states (96 atoms): 690 s on 8 vCPUs (AMD EPYC 9755).", "the phases, bands and saddle relaxed again in LDA, in our DFT code, with steps from PET-MAD (96 atoms): 387 s on 8 vCPUs (AMD EPYC 9755).", "LDA single points in our DFT code, with a search for lower electronic states (96 atoms): 549 s on 8 vCPUs (AMD EPYC 9755).", "HSE06 single points in our DFT code, with a search for lower electronic states (96 atoms): 112 s on one H100."]}